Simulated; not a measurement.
{"formula": "Y6MgFe2", "space_group": "Immm", "property": "orbital make-up of the electronic states", "method": {"name": "r²SCAN, with Löwdin's projections of the states", "program": "our DFT code", "known_error": "In our tests on 61 crystals, our DFT code and VASP agreed within 0.05 eV on a centre and 1 point on a share nine times in ten, but another choice of orbitals often changes a share by 10 to 60% of itself, and typically moves a centre by 0.1 eV, or by 0.3 for an early metal's d and 0.7 for a metal's p."}, "notes": ["Our DFT code projects the states on free atoms' orbitals, made orthogonal by Löwdin's method, and our own script averages over energy, so counts and shares are approximate.", "A shell's centre is the mean energy of the middle 80% of its filled states, over all its element's atoms, and its marks are the means around their 10% and 90% points. Its count includes its share of the bonds, so a formally empty shell has one too.", "Energies are from the Fermi level, and states are counted down to −12 eV, or −17 for Y 4d. A shell may have gaps between its marks, so its centre is a mean and needn't be a level. Weight in a distant band can pull a mark far out, and the centre too.", "Densities of states are of both spins, and are converged to about 5%, except beside narrow peaks and in dips. Those at the Fermi level are averaged over about 0.1 eV, so beside a steep edge they take in its tail.", "The rest of the states lies in shells that aren't named, such as most elements' outer s, or in no orbital, as between the atoms. Most metals' empty p shells aren't projected on, so their neighbours' counts and shares take in part of that weight.", "The d shell of Y is wide enough to take in part of the neighbours' states, so its weight in the filled states and at the Fermi level can be too high.", "The remaining notes are on the crystal's structure and ground state.", "r²SCAN puts the magnetic metals Cr, Fe and Co too low in energy beside many of their compounds, so one that has been made can seem unstable, most of all where that element is among its competing phases.", "r²SCAN can give a metal moments that are too large, or that the real one lacks, and can choose the wrong order."], "caution": "The crystal's structure or ground state is in some doubt; see the notes after the results.", "values": {"filled_shells": {"Y 4d": {"electrons_per_atom": 2.2, "centre_eV": -1.19, "lower_mark_eV": -2.8, "upper_mark_eV": -0.2}, "Fe 3d": {"electrons_per_atom": 6.8, "centre_eV": -2.3, "lower_mark_eV": -3.5, "upper_mark_eV": -0.7}}, "states_at_the_fermi_level_per_eV_per_atom": 0.98, "mean_states_per_eV_per_atom_in_ranges_from_the_fermi_level": {"−1.5 to 0 eV": 1.05, "−0.3 to 0 eV": 1.11, "0 to 0.3 eV": 0.88, "0 to 1.5 eV": 1.2}, "shares_at_the_fermi_level_percent": {"Y 4d": 66, "Fe 3d": 13, "the rest": 20}, "states_at_the_fermi_level_per_eV_per_atom_of_its_element": {"Y 4d": 0.98, "Fe 3d": 0.59}}, "structure": {"cell": {"a": 9.674, "b": 9.699, "c": 10.309}, "sites": [["Y", "8l", 0, 0.2092, 0.2314], ["Y", "8m", 0.2964, 0, 0.3112], ["Y", "8n", 0.2871, 0.1864, 0], ["Mg", "2a", 0, 0, 0], ["Mg", "2c", 0.5, 0.5, 0], ["Fe", "4g", 0, 0.3786, 0], ["Fe", "4j", 0.5, 0, 0.1081]], "relaxed_in": "r²SCAN", "starting_structure": "a guess, made by putting other elements into a known structure and scaling its cell"}, "ground_state": {"method": "r²SCAN", "program": "our DFT code", "energy_above_hull_meV_per_atom": 58, "magnetic_order": "ferromagnetic"}, "notes_on_the_results": {"notes": ["Within 1.5 eV of the Fermi level the density of states, per eV and atom and averaged over about 0.1 eV, is highest (1.62) at +0.90 eV. Within 1.5 eV of the Fermi level it is lowest (0.74) at −1.35 eV.", "The remaining notes are on the crystal's structure and ground state.", "The crystal's relaxation moved far from the starting structure."]}, "run_times": {"this_property": ["Our DFT code, r²SCAN single point with density of states (18 atoms, 5×5×5 k-mesh, 10×10×10 k-mesh for the density of states, spin-polarised): 7.6 min on 16 vCPUs (Intel Xeon)."]}}